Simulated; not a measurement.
{"formula": "Ni8PtGe2", "space_group": "Immm", "property": "Bader charges", "method": {"name": "r²SCAN, with Bader's analysis of the density", "program": "our DFT code", "known_error": "In our tests on over 100 crystals, our DFT code's and VASP's mean charges of an element differed by 0.01 e in the median, and by about 0.3 e at most, in perchlorates, where our DFT code's match a calculation with all the electrons."}, "notes": ["Sites are numbered by element in the order of the structure's list, and are given only where an element's atoms differ by 0.05 e or more.", "A Bader charge is not an oxidation state: in a salt it's usually smaller, and in an alloy it also counts how the atoms share the space.", "Our own script averages the atoms' charges, and gives any maximum of the density on a bond between two like atoms of a non-metal or metalloid to those atoms.", "Electrons between the atoms, as in an electride, count as an atom's unless the density has a maximum there.", "The values leave out spin–orbit coupling."], "caution": "The crystal's structure or ground state is in some doubt; see the notes after the results.", "structure": {"cell": {"a": 3.658, "b": 6.484, "c": 10.962}, "sites": [["Ni", "4g", 0, 0.2912, 0], ["Ni", "4i", 0, 0, 0.159], ["Ni", "8l", 0, 0.2288, 0.338], ["Pt", "2b", 0, 0.5, 0.5], ["Ge", "4j", 0.5, 0, 0.3176]], "relaxed_in": "r²SCAN", "starting_structure": "a calculated one from the Alexandria database"}, "values": {"mean_charges_e": {"Ni": 0.05, "Pt": -0.67, "Ge": 0.15}, "charges_of_unlike_sites_e": {"Ni1": 0.08, "Ni2": 0.09, "Ni3": 0.01}, "mean_basin_volumes_Å3": {"Ni": 11.0, "Pt": 16.6, "Ge": 12.8}}, "ground_state": {"method": "r²SCAN", "program": "our DFT code", "energy_above_hull_meV_per_atom": 80, "magnetic_order": "ferromagnetic", "kind_of_order_is_decided_in_this_method": false}, "notes_on_the_results": {"notes": ["The remaining notes are on the crystal's structure and ground state.", "The magnetic order is undecided, since the lowest states are too close to rank with confidence. DFT often gives a metal weak moments that the real one lacks, so this one's may not be real.", "The moments vanish in a run with spin–orbit coupling, so the magnetic order that is given may exist only without it."]}, "run_times": {"this_property": ["Our DFT code, r²SCAN single point with Bader charges (11 atoms, 800 k-points, spin-polarised): 3.1 min on 16 vCPUs (Intel Xeon)."]}}